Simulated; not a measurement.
{"material": "amorphous SiO₂/largely crystalline HfO₂ with an oxide layer of 75% Pa and 25% Eu", "family": "dipole layers between amorphous silica and largely crystalline hafnia", "design": {"dopant": "Pa", "codopant": "Eu", "share": 25}, "added_cations_1e14_per_cm2": {"Eu": 1.81, "Pa": 5.44}, "method": "Learned potentials made this structure. NEP89 quenched the two films, and PET-MAD relaxed them, and then, with every mass set to 25 u, melted the middle of the stack at 5000 K, held it at 3200 K for 4.5 ps, cooled it to 1400 K in 9 ps and then to 100 K, and relaxed it. r²SCAN in VASP at 420 eV (PAW, Γ point, dipole correction) then relaxed it for up to 12 steps, towards 0.12 eV/Å. Atoms tagged 0 stayed where the potentials put them, and those tagged 2 moved as one body. A threshold shift is the vacuum step of a blank, which is the same stack with a layer of HfO₂, less this stack's. The learned potential is poor for open 4f shells, so it melted Y in place of Eu, and only the DFT relaxation tells the two apart. There Eu is trivalent, with its 4f electrons held in the core, so their levels are left out of the gap. Our DFT code has no PAW file of Eu, Gd or Yb with 4f in the core, so VASP calculated these cells. The undoped ones are our DFT code's.", "check_against_measurements": "This method missed its check: for six elements, differences between mean shifts were 0.32 V off, where 0.25 was allowed and predicting no change gives 0.44. That supports a large change's direction, and not its size. The other quantities are unchecked. No measured shift was compared for Eu. No measured shift was compared for Pa.", "limits": "There is no silicon channel, gate metal or fixed charge, and the layer was put at the interface by hand. The potentials have no explicit long-range electrostatics. PET-MAD's energies favour large dipoles more than r²SCAN's do, so it probably exaggerates differences between layers. The slab's free faces can set its gap. The melt's height is fixed by an assumed volume for each oxide, which the added thickness mostly repeats.", "note": "This is one small glass. Its step scatters from glass to glass by 0.6 to 1.2 V, depending on the layer, so only the mean of many is a prediction. A state's shares are of its weight inside VASP's PAW spheres, and another division would give other shares.", "zero_of_the_shifts": "The blank only adds HfO₂ to HfO₂, which should shift nothing, yet its vacuum step lies 0.26 ± 0.05 V from that of the stack with no layer, for an unknown cause. So the zero of these shifts is unsure by about that much, and those from the blank were mostly more negative than the measured ones.", "threshold_shift_of_all_cells_V": {"mean": -0.34, "standard_error": 0.055, "cells": 128, "mean_from_the_stack_with_no_layer": -0.075}, "r2SCAN": {"vacuum_step_hafnia_less_silica_eV": -0.575, "slab_gap_eV": 2.612, "highest_filled_state_shares": {"O": 0.65, "Si": 0.0, "Hf": 0.02, "Pa": 0.33, "Eu": 0.01}, "lowest_empty_state_shares": {"O": 0.01, "Si": 0.0, "Hf": 0.0, "Pa": 0.99, "Eu": 0.0}, "threshold_shift_V": -0.48, "largest_force_left_eV_per_angstrom": 0.721, "dopants": {"Eu": {"effective_coordination_number": 5.71, "oxygen_bond_angstrom": 2.305, "share_of_its_oxygens_on_Si": 0.15, "share_of_its_oxygens_on_Hf": 0.54}, "Pa": {"effective_coordination_number": 4.92, "oxygen_bond_angstrom": 2.141, "share_of_its_oxygens_on_Si": 0.19, "share_of_its_oxygens_on_Hf": 0.54}}, "Si_O_Si_bridges": 45, "oxygens_on_one_Si": 6, "O_O_bonds": 0}, "structure_from_the_learned_potentials": {"cell_angstrom": [10.5, 10.5, 30.0], "elements": "O Si O O O Si Si Si Si O O Si O O Si O O Si O O O Si O O O O O Si Si Si O O O O O Si O Si O Si O O O Si Si O O O Si Si O O Si O Si O O O O O O Si O O Si O O O O O O Si Hf O O Hf O Hf O Hf O O Hf O Hf O O O O O Hf Hf Hf O O Hf O O O Hf O Hf O Hf O O O O Hf Hf Hf Hf O Hf O O O Hf O O O O O Hf O Hf O O O O Hf O O O O Hf O O O O O Hf O O O O Pa O O O O O Pa O O Pa Pa Eu Pa O O O O O Eu O O Pa O O", "tags": "00010110100001111010110111100011010001011100000110011110100001100101011122221121112222111111222122112222111122111222211221212211111221112122221111111111111111111111111111", "positions_angstrom": [[9.705, 2.914, 5.403], [5.353, 4.503, 6.813], [2.316, 9.972, 5.927], [7.216, 1.733, 10.282], [0.91, 6.389, 7.743], [8.178, 9.008, 11.713], [5.213, 2.947, 13.5], [0.956, 6.766, 6.144], [2.565, 7.401, 11.682], [6.154, 0.969, 8.009], [7.594, 1.298, 5.841], [10.492, 2.656, 8.553], [0.578, 3.699, 7.457], [8.338, 8.478, 10.168], [5.778, 2.24, 10.844], [1.899, 7.311, 10.2], [9.61, 8.554, 12.324], [9.18, 1.547, 6.179], [5.132, 10.228, 10.376], [6.654, 5.392, 6.434], [1.515, 3.604, 11.844], [0.544, 9.426, 12.262], [1.204, 1.643, 8.931], [1.054, 9.88, 10.718], [6.603, 8.549, 11.974], [5.534, 1.802, 12.368], [10.031, 5.314, 11.575], [7.882, 5.614, 7.44], [3.874, 9.891, 6.464], [2.011, 6.292, 8.929], [8.127, 0.22, 15.021], [5.8, 8.11, 9.432], [5.508, 2.968, 6.296], [4.068, 8.019, 11.532], [10.183, 0.298, 5.83], [0.75, 9.684, 6.393], [4.953, 0.424, 5.761], [7.277, 7.474, 9.512], [9.308, 1.839, 7.778], [2.57, 4.396, 12.817], [9.606, 0.715, 9.994], [6.06, 3.863, 10.85], [0.666, 5.363, 5.321], [6.073, 1.426, 6.443], [3.725, 6.947, 6.626], [9.153, 5.271, 6.595], [5.13, 4.514, 8.434], [1.7, 4.89, 9.667], [0.584, 4.373, 10.768], [10.303, 4.247, 6.136], [4.221, 5.457, 6.169], [10.064, 3.442, 9.883], [0.567, 0.165, 9.398], [8.138, 0.084, 12.021], [6.343, 4.748, 9.55], [3.804, 10.355, 8.028], [8.932, 2.476, 12.191], [2.442, 7.147, 5.69], [4.506, 8.368, 6.389], [0.769, 9.697, 8.026], [0.193, 8.203, 5.927], [5.353, 8.712, 10.901], [9.361, 4.079, 14.485], [7.91, 7.113, 8.09], [4.909, 0.551, 8.978], [1.697, 8.349, 12.651], [7.689, 4.542, 8.661], [4.612, 1.976, 9.74], [3.37, 6.848, 8.223], [0.711, 0.993, 18.945], [6.866, 6.104, 10.348], [8.558, 1.328, 11.081], [0.894, 6.597, 24.241], [0.886, 2.595, 22.673], [0.894, 5.12, 22.857], [4.392, 1.343, 24.253], [8.904, 7.728, 15.987], [0.88, 2.327, 20.511], [2.643, 5.446, 24.673], [9.464, 4.864, 19.236], [6.137, 1.199, 20.833], [9.581, 8.977, 20.973], [6.141, 4.006, 23.147], [6.144, 0.195, 24.679], [0.89, 1.34, 24.252], [7.89, 10.374, 22.858], [6.153, 3.754, 21.031], [2.701, 3.748, 20.915], [2.683, 8.922, 20.969], [0.844, 6.447, 15.383], [6.187, 4.932, 19.31], [4.353, 2.268, 20.624], [7.892, 6.596, 24.243], [4.388, 7.844, 22.665], [0.892, 10.375, 22.851], [7.768, 9.573, 16.48], [2.64, 2.637, 24.627], [7.887, 2.596, 22.667], [6.113, 8.962, 20.958], [9.63, 10.278, 19.29], [6.144, 7.886, 24.621], [7.891, 1.345, 24.251], [4.393, 10.371, 22.864], [2.642, 4.005, 23.151], [7.785, 6.204, 18.878], [0.808, 3.897, 19.054], [9.656, 1.23, 20.883], [4.488, 8.737, 18.829], [6.142, 9.258, 23.149], [9.641, 9.261, 23.137], [6.188, 10.308, 19.272], [2.738, 4.779, 19.03], [9.803, 6.486, 20.384], [4.392, 6.591, 24.248], [2.636, 7.889, 24.618], [9.634, 2.641, 24.629], [7.888, 7.846, 22.658], [1.0, 7.629, 20.618], [4.459, 6.099, 18.837], [9.643, 5.451, 24.671], [4.391, 5.12, 22.858], [4.736, 2.295, 14.889], [9.642, 7.892, 24.608], [4.361, 7.561, 20.535], [4.388, 2.592, 22.668], [2.64, 9.257, 23.143], [6.16, 0.126, 17.214], [7.927, 0.901, 19.08], [2.868, 3.776, 17.172], [2.579, 6.397, 20.502], [7.853, 7.619, 20.453], [9.643, 0.197, 24.669], [6.142, 5.445, 24.671], [9.591, 3.752, 21.017], [0.753, 8.726, 18.966], [7.903, 2.29, 20.606], [2.637, 0.194, 24.672], [9.64, 9.804, 17.266], [7.891, 5.124, 22.856], [0.894, 7.846, 22.654], [6.139, 2.637, 24.622], [9.64, 4.008, 23.152], [7.85, 3.636, 19.063], [6.571, 3.802, 13.72], [4.059, 3.813, 12.783], [4.007, 6.286, 15.539], [0.515, 7.772, 16.845], [2.414, 8.742, 16.797], [2.648, 5.936, 12.338], [3.004, 0.917, 16.888], [0.427, 0.162, 13.249], [2.008, 4.126, 14.287], [8.319, 4.662, 12.79], [6.114, 6.448, 20.739], [6.37, 7.854, 16.411], [0.85, 4.272, 16.002], [4.199, 7.432, 16.958], [2.546, 10.299, 18.815], [7.67, 6.039, 16.14], [6.304, 4.845, 17.055], [2.604, 1.236, 20.666], [4.564, 3.542, 19.008], [1.82, 6.275, 17.897], [0.263, 2.402, 16.004], [9.631, 1.492, 14.272], [7.77, 8.893, 18.911], [7.749, 6.241, 13.962], [4.45, 2.153, 16.968], [9.655, 5.333, 17.228], [4.479, 0.978, 18.98]]}, "structure_after_r2SCAN": {"cell_angstrom": [10.5, 10.5, 30.0], "elements": "O Si O O O Si Si Si Si O O Si O O Si O O Si O O O Si O O O O O Si Si Si O O O O O Si O Si O Si O O O Si Si O O O Si Si O O Si O Si O O O O O O Si O O Si O O O O O O Si Hf O O Hf O Hf O Hf O O Hf O Hf O O O O O Hf Hf Hf O O Hf O O O Hf O Hf O Hf O O O O Hf Hf Hf Hf O Hf O O O Hf O O O O O Hf O Hf O O O O Hf O O O O Hf O O O O O Hf O O O O Pa O O O O O Pa O O Pa Pa Eu Pa O O O O O Eu O O Pa O O", "tags": "00010110100001111010110111100011010001011100000110011110100001100101011122221121112222111111222122112222111122111222211221212211111221112122221111111111111111111111111111", "positions_angstrom": [[9.705, 2.914, 5.403], [5.353, 4.503, 6.813], [2.316, 9.972, 5.927], [7.195, 1.629, 10.29], [0.91, 6.389, 7.743], [8.196, 8.983, 11.733], [5.333, 2.952, 13.525], [0.956, 6.766, 6.144], [2.594, 7.354, 11.692], [6.154, 0.969, 8.009], [7.594, 1.298, 5.841], [10.492, 2.656, 8.553], [0.578, 3.699, 7.457], [8.326, 8.499, 10.166], [5.788, 2.219, 10.85], [1.894, 7.279, 10.221], [9.633, 8.474, 12.299], [9.18, 1.547, 6.179], [5.094, 10.235, 10.393], [6.654, 5.392, 6.434], [1.751, 3.522, 11.781], [0.565, 9.363, 12.217], [1.204, 1.643, 8.931], [1.063, 9.848, 10.69], [6.607, 8.572, 11.973], [5.532, 1.797, 12.379], [10.242, 5.234, 11.649], [7.882, 5.614, 7.44], [3.874, 9.891, 6.464], [2.011, 6.292, 8.929], [8.132, -0.245, 15.075], [5.807, 8.147, 9.422], [5.508, 2.968, 6.296], [4.088, 7.979, 11.526], [10.183, 0.298, 5.83], [0.75, 9.684, 6.393], [4.953, 0.424, 5.761], [7.269, 7.491, 9.502], [9.308, 1.839, 7.778], [2.684, 4.361, 12.854], [9.599, 0.665, 9.952], [6.14, 3.828, 10.839], [0.666, 5.363, 5.321], [6.073, 1.426, 6.443], [3.725, 6.947, 6.626], [9.153, 5.271, 6.595], [5.13, 4.514, 8.434], [1.788, 4.861, 9.629], [0.75, 4.304, 10.77], [10.303, 4.247, 6.136], [4.221, 5.457, 6.169], [10.142, 3.441, 9.906], [0.578, 0.155, 9.382], [8.218, 0.062, 12.07], [6.341, 4.748, 9.55], [3.804, 10.355, 8.028], [8.955, 2.441, 12.104], [2.442, 7.147, 5.69], [4.506, 8.368, 6.389], [0.769, 9.697, 8.026], [0.193, 8.203, 5.927], [5.349, 8.72, 10.902], [9.464, 3.831, 14.405], [7.91, 7.113, 8.09], [4.909, 0.551, 8.978], [1.73, 8.32, 12.645], [7.689, 4.542, 8.661], [4.617, 1.981, 9.743], [3.37, 6.848, 8.223], [0.644, 1.021, 18.862], [6.846, 6.118, 10.331], [8.566, 1.265, 11.04], [0.871, 6.474, 24.14], [0.863, 2.471, 22.572], [0.871, 4.997, 22.756], [4.369, 1.22, 24.153], [9.066, 7.282, 16.472], [0.857, 2.276, 20.443], [2.621, 5.323, 24.573], [9.476, 4.775, 19.206], [6.114, 1.084, 20.776], [9.578, 8.883, 20.896], [6.118, 3.883, 23.046], [6.121, 0.071, 24.579], [0.867, 1.216, 24.152], [7.867, 10.25, 22.758], [6.056, 3.656, 20.935], [2.587, 3.698, 20.883], [2.636, 8.83, 20.887], [0.871, 6.167, 15.686], [6.124, 4.882, 19.24], [4.398, 2.233, 20.531], [7.869, 6.472, 24.143], [4.366, 7.72, 22.565], [0.869, 10.252, 22.751], [7.878, 9.075, 16.543], [2.618, 2.513, 24.527], [7.864, 2.473, 22.567], [6.135, 8.883, 20.881], [9.635, 10.23, 19.255], [6.122, 7.763, 24.52], [7.868, 1.221, 24.151], [4.37, 10.248, 22.764], [2.619, 3.881, 23.051], [7.765, 6.076, 18.643], [0.802, 3.806, 18.994], [9.606, 1.113, 20.794], [4.465, 8.874, 18.939], [6.119, 9.134, 23.048], [9.618, 9.137, 23.037], [6.169, 10.19, 19.201], [2.607, 4.902, 19.174], [9.639, 6.387, 20.434], [4.37, 6.467, 24.148], [2.613, 7.766, 24.518], [9.611, 2.517, 24.529], [7.865, 7.722, 22.558], [0.951, 7.552, 20.462], [4.357, 6.264, 18.706], [9.62, 5.328, 24.57], [4.368, 4.996, 22.757], [4.873, 2.356, 14.935], [9.619, 7.768, 24.508], [4.334, 7.546, 20.488], [4.366, 2.469, 22.568], [2.618, 9.134, 23.043], [6.044, -0.788, 17.141], [7.877, 0.829, 18.907], [2.771, 4.188, 17.159], [2.613, 6.342, 20.611], [7.877, 7.512, 20.39], [9.62, 0.073, 24.568], [6.119, 5.321, 24.571], [9.6, 3.624, 20.911], [0.78, 8.873, 18.976], [7.862, 2.162, 20.526], [2.614, 0.071, 24.572], [9.78, 9.63, 17.166], [7.868, 5.0, 22.755], [0.871, 7.722, 22.554], [6.116, 2.514, 24.522], [9.617, 3.885, 23.052], [7.795, 3.612, 19.134], [6.751, 3.709, 13.728], [4.239, 3.93, 12.855], [3.986, 6.728, 15.587], [0.623, 7.828, 16.909], [2.539, 8.795, 16.913], [2.691, 5.907, 12.367], [2.931, 1.423, 16.898], [0.424, 0.098, 13.186], [2.093, 4.054, 14.302], [8.487, 4.568, 12.75], [6.124, 6.386, 20.596], [6.62, 7.36, 16.201], [0.79, 3.999, 15.958], [4.546, 7.854, 16.92], [2.59, 10.44, 18.656], [7.732, 5.57, 16.19], [6.082, 4.432, 17.078], [2.657, 1.225, 20.514], [4.368, 3.691, 19.062], [1.123, 6.368, 18.552], [0.416, 2.083, 15.769], [9.473, 1.258, 14.25], [7.866, 8.807, 18.853], [8.04, 6.066, 14.046], [4.349, 2.721, 16.953], [9.376, 4.568, 17.13], [4.702, 1.162, 18.718]]}, "run_times": ["melt and quench of 2 cells with the learned potential PET-MAD, 64 runs (170 atoms): 2,748 to 5,863 s each on 4 vCPUs (AMD EPYC, Intel Xeon).", "r²SCAN relaxation in VASP, 128 runs (170 atoms): 1,240 to 6,112 s each on 16 vCPUs (AMD EPYC, Intel Xeon).", "HSE06 single point in VASP, 4 runs (170 atoms): 1,778 to 3,280 s each on 16 vCPUs (AMD EPYC)."]}